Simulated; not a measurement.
{"material": "amorphous Al₅₁Si₃₉K₁₀ oxide", "nominal_atomic_percent": {"Al": 19.65, "K": 3.85, "O": 61.46, "Si": 15.03}, "how_its_cells_were_made": "The learned potential PET-MAD-S 1.6 cooled 6 melts of about 102 atoms (starting temperature 3800 to 4300 K) at 84 to 94 K/ps, with its pressure corrected to DFT's, to 45% of their starting temperature, and then to 300 K in a few ps. VASP, in r²SCAN+rVV10 without spin, then relaxed each glass's atoms and volume at 0 K. Springs kept the hot anions from pairing. So fast a quench leaves more disorder than a real glass has, and the composition may really crystallise or unmix.", "cell": "Number 3 of 6. One cell's values scatter about the glass's.", "atoms_in_the_cell": {"Al": 20, "K": 4, "O": 62, "Si": 15}, "structure": {"method": "A learned potential's quench, last relaxed in r²SCAN+rVV10 by our DFT code.", "cubic_cell_side_angstrom": 11.343, "positions_angstrom": {"Al": [[8.91, 2.97, 0.7], [3.82, 9.61, 9.41], [1.94, 2.45, 10.41], [3.47, 4.6, 10.93], [3.27, 5.92, 5.72], [9.94, 0.1, 11.01], [5.88, 7.62, 2.1], [1.97, 1.44, 3.65], [8.56, 2.49, 6.3], [0.01, 5.88, 5.3], [8.93, 11.17, 4.29], [8.27, 6.66, 1.18], [3.14, 9.75, 2.46], [0.38, 10.55, 3.43], [10.13, 2.37, 9.35], [4.56, 3.56, 4.03], [0.6, 5.99, 0.01], [1.55, 7.92, 4.21], [3.91, 2.46, 1.68], [10.63, 1.8, 2.4]], "K": [[7.85, 6.43, 4.81], [1.5, 7.27, 8.19], [9.92, 8.6, 9.48], [6.69, 0.46, 9.19]], "O": [[9.75, 3.41, 2.26], [2.39, 8.76, 1.01], [11.17, 5.17, 6.86], [1.22, 1.23, 5.21], [8.53, 1.26, 5.15], [8.67, 6.28, 10.89], [5.1, 3.75, 2.27], [2.4, 0.87, 9.96], [0.97, 2.03, 2.4], [3.81, 5.01, 4.4], [0.17, 7.67, 0.15], [0.79, 0.46, 7.86], [6.79, 10.85, 0.64], [7.19, 2.47, 7.35], [5.75, 7.88, 3.79], [2.85, 3.19, 0.48], [4.88, 9.89, 5.34], [4.21, 7.38, 5.93], [5.5, 0.72, 6.66], [0.09, 9.78, 1.91], [9.15, 10.01, 0.33], [4.75, 9.98, 1.94], [2.12, 11.02, 3.12], [10.35, 7.3, 5.08], [11.08, 5.63, 9.9], [4.77, 9.92, 7.99], [3.19, 8.59, 3.82], [3.02, 0.02, 6.56], [4.63, 10.49, 10.66], [10.96, 8.73, 7.23], [9.39, 9.79, 5.24], [7.46, 8.31, 1.46], [0.3, 2.61, 10.09], [0.57, 9.33, 4.72], [9.0, 5.32, 8.4], [0.21, 4.95, 1.28], [3.08, 5.1, 7.23], [9.37, 6.05, 2.34], [2.13, 9.8, 9.06], [5.63, 2.96, 5.22], [7.3, 3.52, 0.89], [2.22, 2.55, 7.2], [6.68, 5.95, 1.74], [2.86, 3.79, 9.46], [9.71, 1.38, 0.92], [10.46, 0.41, 3.49], [0.98, 7.43, 2.67], [4.71, 3.02, 7.74], [2.46, 6.1, 11.28], [3.75, 7.97, 10.06], [0.08, 10.87, 10.32], [5.14, 4.77, 11.23], [8.83, 4.23, 5.91], [3.49, 2.25, 3.4], [4.46, 7.27, 1.23], [11.16, 4.83, 3.96], [1.65, 6.62, 5.34], [9.31, 3.7, 10.45], [9.88, 2.89, 7.66], [9.17, 0.99, 9.73], [4.73, 1.14, 1.03], [8.11, 10.5, 2.88]], "Si": [[1.31, 11.17, 9.32], [1.78, 1.05, 6.71], [10.55, 8.8, 5.73], [3.22, 3.63, 7.83], [4.52, 10.78, 6.66], [5.18, 10.98, 0.72], [6.08, 4.5, 1.16], [9.77, 4.5, 7.2], [9.51, 5.27, 9.95], [4.59, 8.41, 4.78], [5.75, 2.32, 6.69], [10.52, 4.9, 2.51], [0.74, 8.42, 1.43], [3.32, 7.56, 0.18], [7.95, 9.98, 1.4]]}}, "density": {"method": "The volume that VASP's r²SCAN+rVV10 gave after the learned potential's quench.", "known_error": "It was 4% from the measured density (root mean square) in 45 oxide glasses and dense films.", "g_per_cm3": 2.4}, "thermal_conductivity": {"method": "Calculated by the harmonic theory of Allen and Feldman, in r²SCAN+rVV10 without spin, by our plane-wave PAW DFT code. That relaxed the cell's atoms again at its volume, to 0.003 eV/Å, and found its force constants by perturbation theory, at 500 eV and Γ. They were interpolated to 4×4×4 wavevectors, with the long-ranged forces of the Born charges. A mode's diffusivity sums its couplings to the others by the heat flux, and we gave that sum's delta function a Gaussian's standard deviation of 1.4 meV, which is four spacings of the lower half of the modes. The modes have Bose–Einstein statistics, and the structure is frozen at every temperature. Anharmonicity, the long free paths of sound waves, any electrons' heat and a film's interfaces are left out.", "known_error": "It usually reads low, and it failed its check on films. For about 55 bulk oxide glasses at room temperature, it gave a median 0.8 of the measured value, and 0.65 to 1.1 for eight in ten. About a quarter of those were measured as diffusivities, which we multiplied by our own heat capacities. For 19 oxide and nitride films the median was 0.8 too, but that range was 0.5 to 1.6, and it predicted the changes between one laboratory's films no better than assuming none. In–Zn and In–Ga–Zn oxides read 0.45 to 0.75, and no oxide of Hf or Zr could be checked. Other temperatures are nearly unchecked, and the cold values can be much lower still, as Si₃N₄'s was at 100 K.", "at_300_k_w_per_m_k": 0.841, "along_x_y_and_z_at_300_k_w_per_m_k": [0.75, 0.922, 0.851], "by_temperature_w_per_m_k": {"100 K": 0.404, "150 K": 0.57, "200 K": 0.689, "250 K": 0.776, "300 K": 0.841, "400 K": 0.928, "500 K": 0.982, "600 K": 1.02}}, "dielectric_response": {"method": "Perturbation theory in r²SCAN+rVV10 by our DFT code, on a shifted 2×2×2 mesh, with the ions' part from the harmonic modes at Γ. One soft mode can dominate that part in a cell.", "known_error": "These weren't themselves checked against measurements. In 356 oxide cells both constants were a median 2% above those of a method in VASP, whose static constant erred by about 25% against measured oxides. That one was 1.6 to 1.8 times too high for five of nine films with much La or Zr, and only 0.4 to 0.6 of the four highest measured constants, those of Nb₂O₅, SrTa₂O₆, LaLuO₃ and a bismuth borate.", "electronic_dielectric_constant": 2.29, "static_dielectric_constant": 5.65, "mean_born_charges_e": {"Al": 2.59, "K": 1.2, "O": -1.65, "Si": 3.05}}, "run_times": ["r²SCAN+rVV10 relaxation, perturbation theory with a field and Allen–Feldman sums in our DFT code (101 atoms): 506 s on 16 vCPUs (AMD EPYC)."]}